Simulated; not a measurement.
{"formula": "HfWMn", "space_group": "Imma", "property": "electric field gradients and quadrupole couplings", "method": {"name": "r²SCAN", "program": "dft", "known_error": "In our tests on 74 crystals, none a known magnet or with a U, 83 quadrupole couplings lay typically 10% from the measured ones, but small ones can be far off, and in four salts with nearly degenerate d orbitals Fe's Mössbauer splittings were mostly 1.6 to 3 times too large."}, "notes": ["The gradients are for atoms at rest. Vzz is the tensor's principal value of largest size. A coupling is the size of eQVzz/h, for the isotope's tabulated quadrupole moment Q (Stone, IAEA, INDC(NDS)-0833, 2021).", "Spin–orbit coupling is left out, which can move the gradients at and beside Hf and W. In our tests it moved some heavy elements' by next to nothing, and Bi's in Bi₂Se₃ by over half.", "We haven't compared a gradient at W with measurement, so the known error doesn't cover it.", "The gradients are those of the magnetic state, whose order, uneven filling of the orbitals or slight distortion can give a site a gradient or an asymmetry that the structure's symmetry forbids. Where it makes a site's atoms differ, the largest is given. An NQR line leaves out the hyperfine field of that order, which would split it.", "The remaining notes are on the crystal's structure and ground state.", "r²SCAN can give a metal moments that are too large, or that the real one lacks, and can choose the wrong order."], "caution": "Some of these results are doubtful; see the notes after them.", "structure": {"cell": {"a": 5.226, "b": 5.178, "c": 7.305}, "sites": [["Hf", "4e", 0, 0.25, 0.624], ["W", "4a", 0, 0, 0], ["Mn", "4c", 0.25, 0.25, 0.25]], "relaxed_in": "r²SCAN", "starting_structure": "a calculated one from the Alexandria database"}, "values": {"sites": {"Hf": {"Vzz_1e21_V_per_m2": -4.87, "asymmetry": 0.98, "isotope": "177Hf", "quadrupole_coupling_size_MHz": 397, "highest_NQR_line_MHz": 76.3}, "W": {"Vzz_1e21_V_per_m2": 8.24, "asymmetry": 0.26}, "Mn": {"Vzz_1e21_V_per_m2": -2.63, "asymmetry": 0.52, "Vzz_axis": "at 35° to its shortest bond (to W)", "isotope": "55Mn", "quadrupole_coupling_size_MHz": 21.0, "highest_NQR_line_MHz": 6.01}}}, "ground_state": {"method": "r²SCAN", "program": "dft", "energy_above_hull_meV_per_atom": 64, "magnetic_order": "antiferromagnetic"}, "notes_on_the_results": {"notes": ["By Löwdin's projections, Mn's d orbitals hold 5.79 electrons, and dxy + dx²−y² − (dxz + dyz)/2 − dz² is −0.05, with z along the axis of Vzz. These counts move charge from anions to cations, so they compare only between sites with like neighbours, and to about 0.03 electron. A positive imbalance makes Vzz more positive, but uneven p orbitals, which aren't counted, often outweigh it.", "At Hf and W, a coarser mesh of k-points may change the gradient by up to a quarter, or by 0.04 × 10²¹ V/m² where it is small.", "Where the asymmetry is near 1, Vzz's sign and axis say little."]}, "run_times": {"this_property": ["r²SCAN single point with electric field gradients, 2 runs (12 atoms, spin-polarised): 31 s (480 k-points) and 58 s (864 k-points) on 16 vCPUs (AMD EPYC).", "r²SCAN single point (12 atoms, 480 k-points, spin-polarised): 43 s on 16 vCPUs (AMD EPYC).", "Together these used 35 vCPU-minutes."]}}